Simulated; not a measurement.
{"formula": "HfOs", "space_group": "Pm-3m", "property": "relaxed structure and formation energy", "method": {"name": "r²SCAN", "program": "dft", "known_error": "On alloys and other crystals with few anions or none in our tests, it missed measured formation enthalpies by 0.05 eV per atom and volumes by 1.5% on average."}, "notes": ["A learned potential took the relaxation's first steps, and DFT finished it. No distortion of lower symmetry was looked for, except any that an order of spins or orbitals brings, so the crystal may be unstable against one.", "The values with spin–orbit coupling rest on a further run, with no atom moved. All the others leave it out.", "The hull is built from a list of measured and predicted phases of these elements, in the same method. Most of those were relaxed by a learned potential and then loosely by DFT, which in a few left the potential's cell as it was.", "In our tests the cohesive energies of 22 transition metals missed by 0.4 eV per atom on average, and a compound carries its elements' errors in proportion.", "The states at the Fermi level are averaged over about 0.1 eV.", "The formation energy is relative to hcp Hf and hcp Os.", "Our list of phases has no other structure of this formula, so none was compared."], "structure": {"cell": {"a": 3.244}, "sites": [["Hf", "1a", 0, 0, 0], ["Os", "1b", 0.5, 0.5, 0.5]], "relaxed_in": "r²SCAN", "before_relaxation": {"source": "a measured one from the Crystallography Open Database", "space_group": "Pm-3m", "cell": {"a": 3.239}, "sites": [["Hf", "1a", 0, 0, 0], ["Os", "1b", 0.5, 0.5, 0.5]]}}, "values": {"formation_energy_eV_per_atom": -0.773, "energy_above_hull_meV_per_atom": 0, "cohesive_energy_eV_per_atom": 8.01, "band_gap_eV": 0.0, "states_at_fermi_level_per_eV_per_atom": 0.13, "unenhanced_sommerfeld_coefficient_mJ_per_K2_per_mol_of_atoms": 0.31, "density_g_per_cm3": 17.93, "volume_Å3_per_atom": 17.07, "magnetic_order": "none", "formation_energy_with_spin_orbit_eV_per_atom": -0.779, "band_gap_with_spin_orbit_eV": 0.0, "states_at_fermi_level_with_spin_orbit_per_eV_per_atom": 0.12, "dimensions_of_bonding": 3, "is_polar": false, "nearest_neighbours_Å": {"Hf–Os": 2.81}, "neighbours": {"Hf": "8 Os at 2.81 Å and 6 Hf at 3.24 Å", "Os": "8 Hf at 2.81 Å and 6 Os at 3.24 Å"}, "lowest_mixture_of_other_formulas": [{"formula": "Hf4Os3", "space_group": "R-3m", "share_of_atoms": 0.7, "formation_energy_eV_per_atom": -0.584, "structure_is_from": "Alexandria"}, {"formula": "HfOs2", "space_group": "P6_3/mmc", "share_of_atoms": 0.3, "formation_energy_eV_per_atom": -0.428, "structure_is_from": "the Materials Project"}], "energy_above_that_mixture_meV_per_atom": -236}, "measured": ["Measured at an unlisted temperature: a = 3.239 Å (Transactions of the Metallurgical Society of AIME 215, 283, 1959; COD 1523505). The relaxed volume is 0.5% larger.", "Measured: formation enthalpy -93.4 kJ/mol, or -0.484 eV/atom.", "Measured: formation enthalpy -93.4 kJ/mol.", "Measured: volume 16.99 Å³/atom (diffraction)."], "notes_on_the_results": {"notes": ["The relaxed crystal is itself among the listed phases, one from the Materials Project, and the Materials Project or the COD lists a sample in its space group.", "No lower state came from starting with parallel spins.", "Its electrons could fill whole bands, but these overlap the next by at least 1.48 eV."]}, "run_times": {"relaxation_and_ground_state": ["r²SCAN single point, 4 runs (2 atoms): from 2 s (1,458 k-points, light settings) to 7 s (1,458 k-points, spin-polarised, light settings) on 4 vCPUs, summing to 17 s.", "r²SCAN relaxation, 2 runs (2 atoms, 4 steps): 8 s (2,916 k-points) and 18 s (6,912 k-points) on 4 vCPUs.", "r²SCAN single point with band energies (2 atoms, 1,372 k-points, bands at 204 k-points): 5 s on 4 vCPUs (Intel Xeon).", "r²SCAN single point with density of states (2 atoms, 4,000 k-points): 6 s on 4 vCPUs (AMD EPYC).", "r²SCAN+SOC single point with density of states (2 atoms, 4,000 k-points): 26 s on 4 vCPUs (Intel Xeon).", "Together these used 5.3 vCPU-minutes."]}}